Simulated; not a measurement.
{"material": "amorphous As₃₈Se₆₂", "family": "selector and phase-change alloys", "design": {"base": "Se", "second": "As", "second_percent": 38, "third": null, "third_percent": 0, "fourth": null, "fourth_percent": 0}, "nominal_atomic_percent": {"As": 38.0, "Se": 62.0}, "method": "One cell of this glass, which learned potentials quenched from the melt and DFT then relaxed. One cell's values scatter about the glass's. The melts were cooled under a load, which was chosen to bring six trial glasses near their measured densities. So fast a quench leaves more disorder than a real glass has, and the composition may really crystallise or unmix. VASP then calculated the cells in r²SCAN+rVV10 at one k-point, without spin. A cell counts as relaxed if no force is over 0.15 eV/Å. A learned potential proposes how the ions follow a strain or a field, and directions in which it slides are pinned. That can leave one cell's modulus a fifth too high. The moduli are Voigt's averages, an upper bound. Neighbours are counted within 0.4 Å of the sum of their covalent radii but not across four-membered rings, and their means are over the atoms. The mean bond length averages each kind of bond's median. The formation energy is from the elements' crystals and molecules, whose runs had their own cutoff and k-meshes, with no correction. The electrons' responses are plain r²SCAN's. The spectrum is of independent electrons on a finer mesh, with the empty bands raised by HSE06's shift. Tauc's line is fitted where α is 100,000 to 400,000 per cm. The index is at 1550 nm, from that spectrum alone. The index leaves out the defects' absorption, below the Tauc gap or under 0.25 eV in r²SCAN. A nearly gapless cell's index can be a fifth from the others'.", "check_against_measurements": {"summary": "Against measurements on chalcogenide films and glasses, this method's mean error, and its root-mean-square error in a change, were: density 3% low and 4% (32 cases, and 1 with no value); Young's modulus 14% low and 20% (32 cases); index 7% high and 11% (18 cases); dielectric constant κ 4% high and 24% (8 cases, and 2 with no value); Tauc gap 22% low and 29% (27 cases). Over amorphous materials of all sorts, they were 1% high and 2% for 50 bond lengths, and 1% high and 13% for 53 coordination numbers. Between like materials the Tauc gap did no better than predicting no change. There were too few cases to judge dielectric constant κ. No formation energy or thermal conductivity was compared.", "properties": {"density": {"bar": "met", "least_change_taken_as_resolved": "10%"}, "Young's modulus": {"bar": "missed, with an error in a change of 20%, against a bar of 13% and 44% for predicting no change", "least_change_taken_as_resolved": "22%"}, "refractive index": {"bar": "missed, with an error in a change of 11%, against a bar of 3.5% and 22% for predicting no change", "least_change_taken_as_resolved": "13%"}, "mean bond length": {"bar": "missed, with an error in a change of 2.7% among films, against a bar of 2% and 22% for predicting no change", "least_change_taken_as_resolved": "4%"}, "mean coordination number": {"bar": "missed, with an error in a change of 13% (15% among films), against a bar of 10% and 69% for predicting no change", "least_change_taken_as_resolved": "17%"}}, "failed": {"Tauc gap, between like materials": "an error in a change of 29%, against a bar of 9% and 24% for predicting no change"}}, "atoms_in_the_cell": {"As": 38, "Se": 62}, "density_g_per_cm3": 4.428, "youngs_modulus_gpa": 14.896, "mean_coordination": 2.38, "mean_bond_length_angstrom": 2.422, "formation_energy_ev_per_atom": -0.039, "bulk_modulus_gpa": 12.747, "shear_modulus_gpa": 5.706, "failures": [], "structure_from_the_learned_potential": {"cubic_cell_side_angstrom": 14.251, "positions_angstrom": {"As": [[1.07, 13.55, 1.553], [6.169, 12.79, 5.369], [10.31, 13.199, 0.311], [1.93, 7.378, 9.427], [5.76, 3.865, 10.172], [12.699, 1.704, 0.473], [9.959, 9.636, 10.62], [6.491, 3.334, 3.065], [0.128, 1.331, 7.63], [3.071, 9.271, 12.005], [3.602, 9.964, 1.145], [11.941, 12.879, 8.922], [5.936, 11.698, 13.666], [11.176, 6.939, 3.204], [10.855, 8.483, 13.82], [14.242, 5.29, 7.342], [8.173, 3.476, 0.035], [6.839, 7.455, 9.755], [5.549, 1.458, 13.948], [2.233, 11.767, 4.052], [9.401, 4.038, 5.367], [9.728, 0.135, 11.062], [10.633, 1.1, 7.372], [9.458, 3.861, 10.984], [0.624, 3.118, 10.783], [2.081, 7.222, 2.221], [3.054, 2.475, 7.959], [4.23, 5.485, 4.103], [4.479, 11.716, 6.812], [13.296, 6.619, 0.741], [5.382, 14.15, 2.563], [9.315, 0.092, 5.493], [13.639, 10.147, 12.23], [14.029, 12.108, 6.429], [9.702, 10.49, 6.325], [4.037, 8.341, 6.36], [9.995, 10.587, 2.938], [11.061, 7.044, 6.96]], "Se": [[7.078, 3.417, 5.395], [3.835, 6.703, 8.114], [8.24, 9.991, 4.447], [12.535, 4.655, 9.005], [1.514, 13.715, 6.929], [14.052, 2.175, 2.448], [4.307, 1.004, 11.886], [10.72, 0.941, 1.63], [2.881, 3.476, 5.903], [9.069, 9.75, 12.873], [7.557, 2.406, 11.003], [6.018, 10.661, 11.438], [7.108, 5.287, 8.756], [4.453, 12.957, 8.9], [13.504, 11.086, 8.572], [6.174, 6.951, 12.061], [11.572, 9.105, 5.647], [5.92, 9.554, 0.501], [7.637, 13.682, 7.054], [9.567, 8.41, 1.706], [4.16, 10.442, 3.479], [3.889, 1.42, 1.449], [5.802, 3.839, 13.945], [5.794, 9.79, 7.289], [13.377, 0.437, 9.59], [4.321, 6.582, 1.809], [2.38, 4.248, 9.577], [6.461, 12.441, 9.987], [11.448, 12.645, 11.285], [8.27, 4.693, 2.15], [12.559, 1.436, 5.991], [2.413, 9.734, 9.728], [2.091, 0.698, 12.586], [3.829, 6.945, 11.953], [8.987, 6.376, 5.925], [5.447, 2.267, 8.447], [9.636, 3.251, 7.634], [8.645, 12.193, 1.78], [3.595, 12.055, 14.173], [0.214, 7.652, 7.73], [1.031, 5.35, 1.073], [12.408, 10.27, 0.056], [2.029, 6.399, 4.495], [1.172, 10.296, 5.664], [9.107, 5.251, 12.963], [5.681, 7.034, 5.24], [7.444, 1.198, 2.441], [8.52, 13.85, 13.064], [1.423, 2.898, 13.05], [9.265, 7.395, 10.026], [13.245, 8.014, 2.744], [10.978, 2.103, 11.768], [0.943, 8.399, 12.887], [12.433, 5.528, 5.685], [13.658, 13.818, 14.044], [13.998, 0.032, 3.397], [4.665, 0.354, 4.803], [11.573, 5.161, 1.638], [10.852, 12.41, 5.412], [12.159, 8.632, 11.005], [0.788, 11.207, 2.15], [13.569, 5.117, 11.069]]}}, "structure_relaxed_by_dft": {"cubic_cell_side_angstrom": 14.267, "positions_angstrom": {"As": [[0.992, 13.612, 1.57], [6.159, 12.87, 5.396], [10.374, 13.2, 0.309], [1.965, 7.422, 9.469], [5.765, 3.825, 10.202], [12.705, 1.757, 0.493], [9.98, 9.716, 10.625], [6.483, 3.326, 3.0], [0.182, 1.338, 7.621], [3.072, 9.289, 12.07], [3.651, 9.946, 1.206], [12.053, 12.912, 8.969], [5.905, 11.745, 13.67], [11.186, 6.995, 3.16], [10.885, 8.493, 13.788], [14.255, 5.34, 7.419], [8.201, 3.528, 0.013], [6.805, 7.494, 9.88], [5.627, 1.415, 13.95], [2.161, 11.762, 4.006], [9.391, 3.957, 5.397], [9.758, 0.109, 11.052], [10.646, 1.064, 7.489], [9.404, 3.855, 10.965], [0.663, 3.164, 10.856], [2.058, 7.241, 2.182], [3.009, 2.5, 7.987], [4.162, 5.461, 4.124], [4.505, 11.731, 6.849], [13.29, 6.596, 0.645], [5.393, 14.155, 2.588], [9.334, 0.078, 5.592], [13.651, 10.137, 12.174], [14.038, 12.13, 6.456], [9.588, 10.448, 6.309], [4.065, 8.387, 6.365], [10.035, 10.602, 2.931], [11.058, 6.997, 6.965]], "Se": [[7.038, 3.515, 5.34], [3.81, 6.725, 8.077], [8.203, 9.995, 4.366], [12.532, 4.642, 9.062], [1.543, 13.74, 6.865], [14.012, 2.155, 2.534], [4.404, 0.938, 11.876], [10.733, 0.926, 1.623], [2.778, 3.404, 5.883], [9.056, 9.74, 12.873], [7.555, 2.33, 11.024], [5.991, 10.62, 11.471], [7.129, 5.317, 8.872], [4.59, 12.974, 8.946], [13.584, 11.09, 8.611], [6.211, 6.977, 12.195], [11.534, 9.098, 5.705], [5.976, 9.643, 0.595], [7.587, 13.805, 7.104], [9.607, 8.432, 1.654], [4.15, 10.488, 3.546], [3.92, 1.379, 1.381], [5.817, 3.817, 13.925], [5.865, 9.818, 7.262], [13.499, 0.46, 9.63], [4.325, 6.66, 1.84], [2.418, 4.277, 9.613], [6.579, 12.343, 9.985], [11.521, 12.655, 11.305], [8.232, 4.738, 2.137], [12.538, 1.365, 6.06], [2.486, 9.758, 9.765], [2.173, 0.677, 12.548], [3.861, 6.964, 12.01], [9.028, 6.315, 5.844], [5.429, 2.382, 8.355], [9.575, 3.195, 7.686], [8.693, 12.197, 1.766], [3.571, 12.051, 14.254], [0.171, 7.7, 7.848], [1.025, 5.341, 1.0], [12.403, 10.34, 14.233], [2.002, 6.454, 4.477], [1.098, 10.297, 5.621], [9.129, 5.285, 12.929], [5.662, 6.948, 5.322], [7.47, 1.159, 2.494], [8.58, 13.8, 13.043], [1.559, 2.888, 13.08], [9.241, 7.501, 9.921], [13.279, 8.04, 2.644], [10.977, 2.107, 11.705], [0.912, 8.352, 12.836], [12.528, 5.573, 5.708], [13.636, 13.914, 14.012], [13.887, 14.256, 3.404], [4.622, 0.389, 4.82], [11.584, 5.178, 1.638], [10.806, 12.348, 5.448], [12.128, 8.589, 11.026], [0.796, 11.211, 2.041], [13.572, 5.141, 11.114]]}}, "run_times": ["melt and quench on a learned NEP in LAMMPS, and an anneal on PET-MAD-S 1.6, 6 runs (100 atoms): 657 to 1,009 s each on 4 vCPUs (AMD EPYC, Intel Xeon).", "r²SCAN+rVV10 relaxation in VASP, 6 runs (100 atoms): 292 to 2,862 s each on 16 vCPUs (AMD EPYC, Intel Xeon).", "r²SCAN response to a field in VASP, 3 runs (100 atoms): 1,009 to 1,067 s each on 16 vCPUs (Intel Xeon).", "r²SCAN+rVV10 force constants in VASP, 3 runs (100 atoms): 443 to 638 s each on 16 vCPUs (AMD EPYC, Intel Xeon).", "r²SCAN+rVV10 elastic constants in VASP, 6 runs (100 atoms): 639 to 935 s each on 16 vCPUs (AMD EPYC, Intel Xeon).", "HSE06 levels in VASP, 4 runs (100 atoms): 150 to 204 s each on 16 vCPUs (Intel Xeon).", "r²SCAN optical spectrum in VASP, 4 runs (100 atoms): 371 to 1,327 s each on 16 vCPUs (AMD EPYC, Intel Xeon).", "r²SCAN response to a field in VASP, with no result: 55 s on 16 vCPUs (Intel Xeon)."]}